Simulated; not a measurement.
{"material": "amorphous SiO₂/largely crystalline HfO₂ with an oxide layer of 75% Y and 25% Gd", "family": "dipole layers between amorphous silica and largely crystalline hafnia", "design": {"dopant": "Y", "codopant": "Gd", "share": 25}, "added_cations_1e14_per_cm2": {"Gd": 1.81, "Y": 5.44}, "method": "Learned potentials made this structure. NEP89 quenched the two films, and PET-MAD relaxed them, and then, with every mass set to 25 u, melted the middle of the stack at 5000 K, held it at 3200 K for 4.5 ps, cooled it to 1400 K in 9 ps and then to 100 K, and relaxed it. r²SCAN in VASP at 420 eV (PAW, Γ point, dipole correction) then relaxed it for up to 12 steps, towards 0.12 eV/Å. Atoms tagged 0 stayed where the potentials put them, and those tagged 2 moved as one body. A threshold shift is the vacuum step of a blank, which is the same stack with a layer of HfO₂, less this stack's. The learned potential is poor for open 4f shells, so it melted Y in place of Gd, and only the DFT relaxation tells the two apart. There Gd is trivalent, with its 4f electrons held in the core, so their levels are left out of the gap. Our DFT code has no PAW file of Eu, Gd or Yb with 4f in the core, so VASP calculated these cells. The undoped ones are our DFT code's.", "check_against_measurements": "This method missed its check: for six elements, differences between mean shifts were 0.32 V off, where 0.25 was allowed and predicting no change gives 0.44. That supports a large change's direction, and not its size. The other quantities are unchecked. Measured with Gd alone, in other stacks: about −0.35 V from a cap of unknown dose, though +0.11 V without the gate's silicon overlayer (Caraveo-Frescas et al., Applied Physics Letters, 2012). Measured with Y alone, in other stacks: −0.14 V for 0.1 nm of its oxide, and −0.22 V for 0.7 nm (Zheng et al., IEEE Transactions on Electron Devices, 2022).", "limits": "There is no silicon channel, gate metal or fixed charge, and the layer was put at the interface by hand. The potentials have no explicit long-range electrostatics. PET-MAD's energies favour large dipoles more than r²SCAN's do, so it probably exaggerates differences between layers. The slab's free faces can set its gap. The melt's height is fixed by an assumed volume for each oxide, which the added thickness mostly repeats.", "note": "This is one small glass. Its step scatters from glass to glass by 0.6 to 1.2 V, depending on the layer, so only the mean of many is a prediction. A state's shares are of its weight inside VASP's PAW spheres, and another division would give other shares.", "zero_of_the_shifts": "The blank only adds HfO₂ to HfO₂, which should shift nothing, yet its vacuum step lies 0.26 ± 0.05 V from that of the stack with no layer, for an unknown cause. So the zero of these shifts is unsure by about that much, and those from the blank were mostly more negative than the measured ones.", "threshold_shift_of_all_cells_V": {"mean": -0.417, "standard_error": 0.066, "cells": 128, "mean_from_the_stack_with_no_layer": -0.152}, "r2SCAN": {"vacuum_step_hafnia_less_silica_eV": -1.06, "slab_gap_eV": 3.911, "highest_filled_state_shares": {"Si": 0.0, "O": 0.94, "Hf": 0.06, "Y": 0.0, "Gd": 0.0}, "lowest_empty_state_shares": {"Si": 0.01, "O": 0.15, "Hf": 0.69, "Y": 0.03, "Gd": 0.12}, "threshold_shift_V": 0.099, "largest_force_left_eV_per_angstrom": 0.108, "dopants": {"Gd": {"effective_coordination_number": 6.03, "oxygen_bond_angstrom": 2.309, "share_of_its_oxygens_on_Si": 0.23, "share_of_its_oxygens_on_Hf": 0.85}, "Y": {"effective_coordination_number": 5.2, "oxygen_bond_angstrom": 2.274, "share_of_its_oxygens_on_Si": 0.54, "share_of_its_oxygens_on_Hf": 0.5}}, "Si_O_Si_bridges": 41, "oxygens_on_one_Si": 14, "O_O_bonds": 0}, "structure_from_the_learned_potentials": {"cell_angstrom": [10.5, 10.5, 29.0], "elements": "Si O Si O O Si Si O Si O O O O Si O Si O O O O Si O Si O O Si Si Si O O O O Si O O Si O O O Si O O O Si O Si O O O O O O O Si Si O O O O O O O Si Si Si O Si O O Si O O Hf Hf Hf Hf Hf O O O Hf Hf O Hf Hf O O O O O O Hf O O O O O O Hf Hf O Hf O O O O O O Hf O O O Hf O Hf O Hf Hf O O O O O Hf O Hf O O O O O Hf Hf O Hf Hf O O O O O O O O O Y Gd Y O O Y O Gd O O Y O Y Y O O O O O", "tags": "11110010100100000000010111100001010100101010001010110011000111111111001122212222211122112112121211111212111212122212112122121212122112212111212211111111111111111111", "positions_angstrom": [[7.951, 5.241, 8.53], [3.379, 3.544, 11.506], [1.251, 0.674, 11.501], [1.752, 3.833, 15.293], [0.617, 8.298, 5.586], [5.634, 7.336, 8.267], [4.274, 4.976, 11.486], [6.863, 6.361, 8.717], [1.731, 5.327, 14.673], [8.092, 10.269, 7.663], [0.619, 5.64, 5.722], [5.086, 7.931, 9.676], [3.835, 1.949, 5.096], [0.667, 4.243, 6.552], [4.625, 6.351, 7.441], [8.202, 0.136, 6.068], [4.425, 3.103, 7.338], [7.179, 9.641, 5.256], [0.771, 4.534, 8.151], [8.822, 2.155, 8.297], [4.677, 1.736, 8.176], [5.635, 4.479, 10.761], [8.435, 2.931, 6.93], [2.703, 8.594, 9.22], [4.568, 5.351, 13.033], [8.794, 5.611, 13.172], [3.926, 1.975, 11.166], [1.352, 7.004, 6.182], [7.817, 1.752, 5.945], [5.42, 7.312, 5.095], [9.778, 3.491, 6.23], [0.208, 8.479, 10.004], [3.579, 0.453, 5.739], [5.366, 1.451, 11.638], [2.006, 3.444, 6.12], [3.609, 7.818, 10.354], [9.753, 10.49, 5.588], [1.272, 7.04, 7.816], [3.087, 8.366, 11.765], [5.799, 8.831, 5.661], [2.822, 1.072, 12.0], [2.869, 7.014, 5.634], [0.33, 1.956, 11.815], [7.788, 0.97, 8.711], [6.238, 1.427, 8.5], [0.658, 9.84, 6.084], [8.168, 4.486, 9.95], [2.009, 0.063, 5.529], [5.675, 6.818, 15.011], [0.725, 9.852, 7.693], [7.758, 0.688, 10.303], [0.666, 6.207, 15.539], [3.978, 0.544, 7.317], [3.627, 3.347, 5.942], [4.723, 5.589, 14.627], [1.378, 0.3, 9.955], [5.976, 8.555, 7.254], [4.214, 4.76, 5.343], [7.401, 4.099, 7.453], [5.189, 4.268, 15.465], [3.184, 6.031, 15.188], [3.85, 1.855, 9.571], [7.187, 4.318, 11.222], [0.359, 6.015, 8.734], [7.012, 1.295, 11.649], [0.619, 5.886, 10.323], [1.233, 9.362, 9.159], [7.419, 5.481, 12.313], [4.566, 9.791, 5.178], [4.319, 6.324, 5.838], [0.78, 10.025, 12.554], [9.309, 6.066, 8.214], [6.91, 4.424, 22.374], [9.497, 2.671, 23.472], [4.247, 9.674, 23.465], [5.961, 7.587, 16.795], [9.499, 9.671, 23.47], [8.35, 0.925, 23.898], [5.5, 6.172, 21.889], [2.779, 6.173, 22.085], [1.663, 4.424, 22.376], [7.534, 6.072, 19.553], [6.852, 4.347, 20.248], [0.968, 2.788, 19.701], [9.496, 6.17, 23.471], [5.541, 4.427, 23.848], [2.263, 9.58, 17.722], [9.286, 9.916, 15.218], [0.29, 7.926, 23.838], [6.828, 5.952, 17.708], [9.685, 1.144, 17.42], [1.663, 7.925, 22.368], [4.257, 9.89, 19.468], [8.349, 4.424, 23.9], [1.429, 8.537, 14.808], [0.29, 4.42, 23.846], [1.778, 4.469, 20.247], [1.616, 0.945, 20.226], [9.219, 9.582, 17.163], [0.165, 2.595, 16.185], [4.191, 7.32, 17.769], [6.912, 7.919, 22.37], [3.517, 6.118, 10.621], [2.776, 2.676, 22.088], [6.711, 1.14, 20.174], [9.659, 4.336, 17.018], [9.404, 6.262, 19.249], [0.252, 2.666, 21.89], [5.499, 2.92, 19.539], [8.031, 6.17, 22.078], [6.796, 7.859, 20.15], [5.497, 2.682, 21.889], [6.913, 0.924, 22.37], [2.776, 9.675, 22.077], [2.36, 9.66, 19.732], [5.539, 0.926, 23.837], [8.333, 1.686, 18.821], [6.266, 9.709, 19.621], [8.35, 7.917, 23.898], [4.452, 1.717, 18.265], [8.025, 2.676, 22.083], [3.1, 7.928, 23.895], [8.211, 10.09, 18.876], [4.247, 2.676, 23.475], [1.984, 7.845, 20.237], [1.661, 0.924, 22.371], [5.943, 9.575, 17.585], [3.1, 0.922, 23.896], [0.09, 8.085, 17.174], [0.249, 9.675, 21.884], [5.54, 7.924, 23.841], [4.109, 10.431, 17.234], [2.371, 7.797, 16.464], [3.099, 4.427, 23.905], [4.248, 6.175, 23.474], [10.483, 6.035, 17.641], [5.499, 9.67, 21.882], [1.905, 6.12, 17.848], [1.653, 5.544, 13.084], [6.948, 2.816, 17.982], [0.256, 6.169, 21.891], [9.55, 2.942, 19.57], [0.29, 0.919, 23.844], [8.023, 9.671, 22.088], [9.703, 4.353, 12.812], [7.608, 4.167, 16.079], [3.234, 6.068, 19.564], [0.939, 7.7, 11.856], [3.862, 9.032, 15.721], [9.552, 7.046, 12.855], [9.466, 1.035, 13.666], [8.899, 2.615, 15.159], [9.649, 7.789, 14.885], [0.871, 1.25, 14.913], [8.411, 5.758, 14.751], [0.873, 4.1, 11.598], [7.556, 0.472, 12.876], [2.462, 10.375, 14.276], [3.55, 3.205, 16.793], [4.299, 4.274, 18.811], [7.965, 8.127, 16.613], [7.475, 2.856, 11.827], [3.609, 1.218, 15.798], [1.541, 2.751, 17.785]]}, "structure_after_r2SCAN": {"cell_angstrom": [10.5, 10.5, 29.0], "elements": "Si O Si O O Si Si O Si O O O O Si O Si O O O O Si O Si O O Si Si Si O O O O Si O O Si O O O Si O O O Si O Si O O O O O O O Si Si O O O O O O O Si Si Si O Si O O Si O O Hf Hf Hf Hf Hf O O O Hf Hf O Hf Hf O O O O O O Hf O O O O O O Hf Hf O Hf O O O O O O Hf O O O Hf O Hf O Hf Hf O O O O O Hf O Hf O O O O O Hf Hf O Hf Hf O O O O O O O O O Y Gd Y O O Y O Gd O O Y O Y Y O O O O O", "tags": "11110010100100000000010111100001010100101010001010110011000111111111001122212222211122112112121211111212111212122212112122121212122112212111212211111111111111111111", "positions_angstrom": [[7.962, 5.254, 8.512], [3.474, 3.589, 11.531], [1.306, 0.739, 11.451], [1.888, 4.027, 15.241], [0.617, 8.298, 5.586], [5.634, 7.336, 8.267], [4.365, 5.019, 11.474], [6.863, 6.361, 8.717], [1.857, 5.515, 14.614], [8.092, 10.269, 7.663], [0.619, 5.64, 5.722], [5.126, 7.969, 9.669], [3.835, 1.949, 5.096], [0.667, 4.243, 6.552], [4.625, 6.351, 7.441], [8.202, 0.136, 6.068], [4.425, 3.103, 7.338], [7.179, 9.641, 5.256], [0.771, 4.534, 8.151], [8.822, 2.155, 8.297], [4.677, 1.736, 8.176], [5.717, 4.485, 10.76], [8.435, 2.931, 6.93], [2.714, 8.573, 9.206], [4.674, 5.46, 12.994], [8.894, 5.688, 13.147], [3.997, 2.019, 11.172], [1.352, 7.004, 6.182], [7.817, 1.752, 5.945], [5.42, 7.312, 5.095], [9.778, 3.491, 6.23], [0.219, 8.547, 10.002], [3.579, 0.453, 5.739], [5.431, 1.476, 11.642], [2.006, 3.444, 6.12], [3.653, 7.831, 10.337], [9.753, 10.49, 5.588], [1.272, 7.04, 7.816], [3.167, 8.406, 11.741], [5.799, 8.831, 5.661], [2.872, 1.135, 11.989], [2.869, 7.014, 5.634], [0.404, 2.049, 11.704], [7.788, 0.97, 8.711], [6.238, 1.427, 8.5], [0.658, 9.84, 6.084], [8.229, 4.508, 9.928], [2.009, 0.063, 5.529], [5.792, 7.025, 14.915], [0.725, 9.852, 7.693], [7.772, 0.663, 10.297], [0.777, 6.392, 15.459], [3.978, 0.544, 7.317], [3.627, 3.347, 5.942], [4.847, 5.779, 14.572], [1.478, 0.326, 9.92], [5.976, 8.555, 7.254], [4.214, 4.76, 5.343], [7.401, 4.099, 7.453], [5.322, 4.481, 15.436], [3.305, 6.233, 15.11], [3.884, 1.89, 9.583], [7.273, 4.325, 11.212], [0.36, 6.02, 8.721], [7.073, 1.293, 11.653], [0.643, 5.935, 10.305], [1.266, 9.385, 9.146], [7.514, 5.477, 12.31], [4.566, 9.791, 5.178], [4.319, 6.324, 5.838], [0.823, 10.114, 12.514], [9.314, 6.084, 8.187], [7.118, 4.68, 22.256], [9.705, 2.927, 23.355], [4.455, 9.929, 23.348], [6.108, 7.817, 16.684], [9.707, 9.927, 23.352], [8.558, 1.18, 23.78], [5.709, 6.428, 21.772], [2.987, 6.429, 21.967], [1.871, 4.68, 22.259], [7.698, 6.334, 19.475], [7.032, 4.6, 20.147], [1.13, 3.018, 19.624], [9.704, 6.426, 23.354], [5.749, 4.683, 23.731], [2.406, 9.794, 17.644], [9.444, 10.158, 15.146], [0.499, 8.182, 23.721], [6.972, 6.222, 17.646], [9.894, 1.318, 17.353], [1.872, 8.18, 22.251], [4.405, 10.11, 19.367], [8.557, 4.68, 23.783], [1.57, 8.718, 14.761], [0.498, 4.675, 23.729], [1.95, 4.699, 20.148], [1.833, 1.203, 20.131], [9.381, 9.788, 17.064], [0.31, 2.804, 16.123], [4.365, 7.536, 17.684], [7.12, 8.175, 22.253], [3.585, 6.13, 10.588], [2.984, 2.932, 21.971], [6.909, 1.373, 20.075], [9.832, 4.531, 16.959], [9.554, 6.487, 19.133], [0.46, 2.922, 21.773], [5.709, 3.147, 19.437], [8.239, 6.426, 21.961], [6.98, 8.124, 20.055], [5.706, 2.938, 21.772], [7.122, 1.18, 22.253], [2.984, 9.93, 21.96], [2.516, 9.901, 19.642], [5.748, 1.181, 23.72], [8.516, 1.877, 18.715], [6.413, 9.95, 19.517], [8.558, 8.173, 23.78], [4.702, 1.908, 18.162], [8.234, 2.932, 21.966], [3.308, 8.184, 23.778], [8.332, 10.3, 18.732], [4.455, 2.931, 23.357], [2.152, 8.096, 20.152], [1.869, 1.18, 22.253], [6.08, 9.774, 17.492], [3.308, 1.178, 23.779], [0.231, 8.278, 17.092], [0.457, 9.931, 21.767], [5.749, 8.18, 23.724], [4.254, 10.633, 17.149], [2.516, 8.015, 16.393], [3.308, 4.683, 23.788], [4.456, 6.43, 23.357], [10.653, 6.24, 17.548], [5.707, 9.926, 21.764], [2.073, 6.343, 17.748], [1.746, 5.692, 13.021], [7.152, 3.046, 17.912], [0.464, 6.425, 21.774], [9.715, 3.118, 19.488], [0.498, 1.175, 23.727], [8.231, 9.927, 21.971], [9.814, 4.414, 12.827], [7.732, 4.364, 16.073], [3.436, 6.3, 19.471], [1.012, 7.79, 11.824], [4.01, 9.232, 15.664], [9.618, 7.114, 12.761], [9.535, 1.284, 13.61], [9.002, 2.791, 15.164], [9.741, 7.998, 14.774], [0.974, 1.501, 14.789], [8.518, 5.912, 14.714], [0.971, 4.185, 11.577], [7.642, 0.512, 12.896], [2.555, 10.578, 14.234], [3.702, 3.398, 16.74], [4.474, 4.454, 18.718], [8.101, 8.355, 16.468], [7.574, 2.853, 11.794], [3.708, 1.414, 15.737], [1.689, 2.948, 17.712]]}, "run_times": ["melt and quench of 2 cells with the learned potential PET-MAD, 64 runs (164 atoms): 2,762 to 4,802 s each on 4 vCPUs (AMD EPYC, Intel Xeon).", "r²SCAN relaxation in VASP, 128 runs (164 atoms): 996 to 7,577 s each on 16 vCPUs (AMD EPYC, Intel Xeon).", "HSE06 single point in VASP, 4 runs (164 atoms): 1,537 to 2,194 s each on 16 vCPUs (AMD EPYC, Intel Xeon)."]}